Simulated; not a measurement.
{"step": "Si–H + H₂O → Si–OH + H₂", "site": "a dangling bond on Si, backed by two Si and one O", "place": "0.6 Å into the Si from interface 2, the lower (001) face of Si under HfSiO₄", "stack": "HfSiO₄ on Si(001)", "series": ["a molecule that takes the H off one passivated site (at H120, a dangling bond on Si, backed by two Si and one O) in a stack of HfSiO₄ on Si(001), by the molecule", "water at one passivated site (at H120, a dangling bond on Si, backed by two Si and one O) in a stack of HfSiO₄ on Si(001), by the passivant", "the step X–H + H₂O → X–OH + H₂ (X is the site's own atom), at the dangling bonds in a stack of HfSiO₄ on Si(001)"], "model": "The clean cell has 234 atoms and is 10.9 × 10.9 Å in the plane. It repeats 17 Å of Si and 16 Å of amorphous HfSiO₄, with no vacuum. The cell is a periodic stack of 17 Å of Si(001), at its own r²SCAN lattice in the plane, and 16 Å of amorphous HfSiO₄, of about 5.5 g/cm³. The channel's two faces have 24 Si–O and 4 Si–H bonds, and 2 Si–Si between their own atoms. The film has just enough oxygen to close every shell. The learned potentials NEP89 and PET-MAD melted the film and cooled it over about 160 ps, with restraints that kept the faces' chosen bonds, the layers and a small dipole, and kept it from crystallising. It was chosen from several such quenches for a clean gap and a weak field in the channel, in r²SCAN. r²SCAN made and undid 24 defects in it, to let it settle, and relaxed its atoms and its period. A real interface has many local structures, and this is only one model.", "method": "Plane-wave PAW DFT in our DFT code, with waves that fade out about a cutoff of 510 eV and end at 561, the one k-point (¼, ¼, ¼) and 0.01 eV of Gaussian smearing. A model of springs sketched routes for this step, with its possible partners and the sides from which they meet. A learned potential followed those, and proposed 3 routes. The meta-GGA r²SCAN took a single point at each one's top, and relaxed the ends of each, with all atoms free in a fixed lattice. It ran a climbing-image nudged elastic band of five inner images on 1 of them. The screened hybrid HSE06 then relaxed that route's ends and band again. The values in the double range-separated hybrid HISS are single points on HSE06's structures. The values in r²SCAN+rVV10 and the GGA RPBE are single points on r²SCAN's structures. The periodic images of each stage's fitted dipole are removed by this study's own model of layered dielectrics. Every functional's start, top and end were solved with a search for lower electronic states. This is one step at one site of one model, and another mechanism can be lower. The energies have no vibrations, tunnelling or temperature.", "known_errors": "Against 10 measured activation energies of H₂'s reaction with dangling bonds and of the H's loss, with zero-point terms, HSE06 was 0.35 eV off on average (16% of their size). That missed our marks, but beat predicting no change between like cases. The others' mean misses were: HISS 0.36 eV (17%), r²SCAN 0.39 eV (18%). At the Si and Ge of a channel, its barriers counted from H₂ in the gas were on average 0.33 eV too low (21%), and its energies to free an H atom 0.48 eV too high (18%). Some of the measured barriers count from H₂ dissolved in the oxide, which could move that first error by 0.1 eV (6%) either way. Those are all in Si, SiGe, SiC or SiO₂, and no other material's, passivant's or step's energy was checked. In 162 cases drawn at random, a wider search from another seed found a top over 0.1 eV lower in r²SCAN for 11, by up to 1.05 eV (65% of its barrier). In 124 cases, VASP's r²SCAN barrier on the same structures differed by 0.01 eV on average (0.9%).", "conventions": "The reaction energy is the end's less the start's. Each is this route's own local minimum, with the reactants or the products side by side, and their lowest form can lie well under it. Atoms keep their numbers in the clean stack, but for added ones and the site's own H, which follow those, and z runs across the layers. Each near atom is given in one periodic image, so a bond may cross the cell's edge. An IAO charge is an atom's charge in our DFT code's intrinsic atomic orbitals.", "bonds_in_HSE06": {"broken": ["Si2–H235", "Hf218–O236", "O236–H238"], "formed": ["Si2–O236", "H235–H238"]}, "barrier_eV": {"HSE06": 1.66, "HISS": 1.72, "r²SCAN": 1.54, "r²SCAN+rVV10": 1.53, "RPBE": 1.5}, "reverse_barrier_eV": {"HSE06": 1.45, "HISS": 1.44, "r²SCAN": 1.39, "r²SCAN+rVV10": 1.37, "RPBE": 1.47}, "reaction_energy_eV": {"HSE06": 0.21, "HISS": 0.27, "r²SCAN": 0.15, "r²SCAN+rVV10": 0.16, "RPBE": 0.03}, "eV over the neutral passivated site alone and H₂O in the gas": {"start": {"HSE06": -0.53, "HISS": -0.69, "r²SCAN": -0.77, "r²SCAN+rVV10": -1.0, "RPBE": 0.14}, "top": {"HSE06": 1.13, "HISS": 1.03, "r²SCAN": 0.77, "r²SCAN+rVV10": 0.53, "RPBE": 1.64}, "end": {"HSE06": -0.32, "HISS": -0.41, "r²SCAN": -0.62, "r²SCAN+rVV10": -0.83, "RPBE": 0.17}}, "agreement_of_the_functionals": {"spread_of_the_barrier": "0.22 eV, or 13% of HSE06's barrier", "all_give_the_reaction_energy_one_sign": true}, "paths": {"HSE06": {"distance_along_it_angstrom": [0.0, 1.54, 3.32, 5.58, 7.99, 9.68, 10.24], "uncorrected_energy_eV": [0.0, 0.29, 1.76, 0.66, 0.39, 0.25, 0.2], "lengths_angstrom": {"Si2–H235": [1.48, 1.52, 2.17, 2.83, 3.89, 4.09, 3.77], "Si2–O236": [3.17, 3.04, 3.08, 1.7, 1.63, 1.62, 1.62], "Hf218–O236": [2.23, 2.2, 2.03, 2.88, 3.92, 4.47, 4.48], "H235–H238": [2.11, 1.4, 0.76, 0.75, 0.74, 0.74, 0.74], "O236–H238": [0.97, 0.99, 2.55, 2.75, 2.07, 2.59, 2.86]}}, "r²SCAN": {"distance_along_it_angstrom": [0.0, 1.52, 3.22, 5.56, 8.02, 9.69, 10.57], "uncorrected_energy_eV": [0.0, 0.23, 1.63, 0.56, 0.33, 0.2, 0.14], "lengths_angstrom": {"Si2–H235": [1.48, 1.51, 2.1, 2.87, 3.86, 4.31, 3.79], "Si2–O236": [3.17, 3.05, 3.07, 1.71, 1.63, 1.63, 1.63], "Hf218–O236": [2.24, 2.2, 2.03, 2.82, 3.63, 4.49, 4.49], "H235–H238": [2.12, 1.42, 0.77, 0.74, 0.74, 0.74, 0.74], "O236–H238": [0.98, 0.99, 2.47, 2.78, 2.22, 2.24, 2.87]}}}, "hydrogen's_vibrations_in_r²SCAN": {"moving_atoms_with_all_others_held": ["H235", "H238"], "harmonic_modes_per_cm": {"start": [634, 671, 788, 1180, 2192, 3405], "top": ["211i", 289, 368, 590, 614, 3998], "end": [296, 344, 431, 537, 558, 4399]}, "zero_point_energy_to_add_eV": {"barrier": {"H": -0.187, "D": -0.132}, "reverse_barrier": {"H": -0.044, "D": -0.031}, "reaction_energy": {"H": -0.143, "D": -0.101}}}, "rates": {"about": "Estimates as (kT/h) exp(−barrier/kT), with any zero-point term above, and with no entropy or tunnelling. They are for atoms that already lie as at that end, so the supply of a reactant isn't in them. A barrier under 0.15 eV has none, nor has a path with no top between its ends, or an end that is held or that lies over a dip. The isotope ratio is from the harmonic partition functions of the modes above. An error of 0.1 eV is a factor of 18 at 125 °C, and of 6 at 400 °C.", "forward at 125 °C": {"log10_per_second": {"HSE06": -5.7, "HISS": -6.5, "r²SCAN": -4.2, "r²SCAN+rVV10": -4.1, "RPBE": -3.7}, "spread_in_decades": 2.8, "rate_over_that_with_D_for_every_moving_H": 3.6}, "forward at 400 °C": {"log10_per_second": {"HSE06": 2.1, "HISS": 1.7, "r²SCAN": 3.0, "r²SCAN+rVV10": 3.1, "RPBE": 3.3}, "spread_in_decades": 1.6, "rate_over_that_with_D_for_every_moving_H": 2.0}, "reverse at 125 °C": {"log10_per_second": {"HSE06": -4.9, "HISS": -4.8, "r²SCAN": -4.1, "r²SCAN+rVV10": -3.9, "RPBE": -5.1}, "spread_in_decades": 1.2, "rate_over_that_with_D_for_every_moving_H": 1.8}, "reverse at 400 °C": {"log10_per_second": {"HSE06": 2.6, "HISS": 2.7, "r²SCAN": 3.1, "r²SCAN+rVV10": 3.2, "RPBE": 2.5}, "spread_in_decades": 0.7, "rate_over_that_with_D_for_every_moving_H": 1.6}}, "electrons_in_HSE06": {"gap of Si, eV": 1.13, "start": {"iao_charges": {"H235": -0.12, "O236": -0.72, "H237": 0.39, "H238": 0.39, "Si2": 0.62}}, "top": {"iao_charges": {"H235": 0.01, "O236": -0.84, "H237": 0.38, "H238": 0.08, "Si2": 0.86}, "localised orbitals over the valence edge of Si": [{"eV": -3.18, "spin": "both", "filling": 1.0, "largest_shares": {"O236": 0.22}}]}, "end": {"iao_charges": {"H235": 0.01, "O236": -0.85, "H237": 0.38, "H238": 0.0, "Si2": 1.05}}}, "ends_in_HSE06": {"start": [{"atom": "H235", "bonds_angstrom": {"Si2": 1.482}}, {"atom": "O236", "bonds_angstrom": {"H238": 0.974, "H237": 0.993, "Hf218": 2.232}, "bond_angles_degrees": [105.8, 117.8, 120.3]}, {"atom": "H237", "bonds_angstrom": {"O236": 0.993}}, {"atom": "H238", "bonds_angstrom": {"O236": 0.974}}, {"atom": "Si2", "bonds_angstrom": {"H235": 1.482, "O117": 1.669, "Si10": 2.291, "Si9": 2.306}, "bond_angles_degrees": [103.9, 105.2, 106.2, 107.5, 110.8, 121.9]}], "end": [{"atom": "H235", "bonds_angstrom": {"H238": 0.743}}, {"atom": "O236", "bonds_angstrom": {"H237": 0.97, "Si2": 1.624}, "bond_angles_degrees": [122.3]}, {"atom": "H237", "bonds_angstrom": {"O236": 0.97}}, {"atom": "H238", "bonds_angstrom": {"H235": 0.743}}, {"atom": "Si2", "bonds_angstrom": {"O236": 1.624, "O117": 1.645, "Si10": 2.299, "Si9": 2.31}, "bond_angles_degrees": [98.6, 105.3, 108.2, 112.0, 113.4, 119.6]}]}, "near_atoms_in_HSE06_angstrom": {"start": {"H238": [-1.64, 0.34, -1.31], "H235": [-0.23, 0.49, 0.25], "O210": [-0.44, -1.05, -1.59], "Si2": [-0.89, 1.15, 1.41], "O236": [-2.08, 1.18, -1.53], "Si228": [0.37, -0.14, -2.69], "O148": [0.55, 1.46, -2.42], "H237": [-2.15, 1.68, -0.67], "O123": [1.88, -2.44, -0.63], "O117": [-2.0, 2.22, 0.76], "Si9": [-2.19, -0.35, 2.58], "O119": [-2.93, -1.89, -0.13], "Si10": [0.68, 2.46, 2.44], "Si5": [2.39, -2.38, 0.91], "Hf230": [-1.76, -2.61, -1.5], "O180": [1.56, -1.05, -3.15], "O161": [-0.81, 0.16, -3.87], "Si13": [3.27, -0.49, 2.2], "Hf145": [1.43, -2.98, -2.54], "Hf218": [-1.45, 2.23, -3.4], "O125": [2.0, 3.56, -0.64], "O229": [-2.55, -1.5, -3.05], "O124": [4.25, 1.42, -0.28], "O176": [-0.38, 3.86, -2.54], "O130": [3.32, 2.0, -2.69], "Si3": [-2.99, 3.53, 1.03], "Si129": [-1.73, -1.09, -4.42], "Si6": [4.91, 0.77, 1.07], "O195": [-3.43, 1.46, -3.73], "O121": [-2.87, 4.22, -0.45], "Si199": [4.63, 1.59, -1.84], "Si20": [-0.71, 3.71, 3.88], "O216": [-2.91, 3.8, -3.16], "O213": [5.24, 0.24, -2.44], "Si182": [-4.25, 2.85, -3.41], "O173": [-5.1, 2.73, -2.02]}, "top, those over 0.1 Å from the start": {"H238": [0.0, 0.0, 0.0], "H235": [0.53, 0.35, 0.42], "O210": [-0.28, -1.28, -1.72], "Si2": [-1.06, 1.3, 1.56], "O236": [-1.7, 1.23, -1.46], "O148": [0.67, 1.4, -2.44], "H237": [-2.59, 0.99, -1.2], "O117": [-2.1, 2.3, 0.91], "O180": [1.66, -1.06, -3.2], "Hf218": [-1.42, 2.15, -3.24], "Si3": [-3.07, 3.63, 1.01], "O195": [-3.41, 1.41, -3.59]}, "end, those over 0.1 Å from the start": {"H238": [2.47, -0.18, -1.17], "H235": [2.15, 0.27, -0.67], "O210": [-0.4, -1.16, -1.66], "O236": [0.09, 0.39, 0.33], "H237": [-0.19, -0.34, -0.23], "O117": [-1.99, 2.14, 0.6], "Hf218": [-1.33, 2.27, -3.49], "Si3": [-2.95, 3.44, 0.93], "O195": [-3.25, 1.41, -3.39], "Si182": [-4.16, 2.8, -3.3]}}, "run_times": ["r²SCAN relaxation in our DFT code (234 atoms): 97 s on 16 vCPUs (AMD EPYC).", "r²SCAN single point with a search for lower states in our DFT code, 4 runs (234 to 237 atoms): 191 to 799 s each on 16 vCPUs (AMD EPYC, Intel Xeon).", "sketches of the reaction's routes from a model of springs: 6 s on 2 vCPUs (AMD EPYC).", "searches for saddles and their ends with a learned potential, and not DFT (237 atoms): 124 s on one shared H100.", "r²SCAN single point in our DFT code, 3 runs (237 atoms): 59 to 78 s each on 16 vCPUs (AMD EPYC 9755, Intel Xeon).", "r²SCAN relaxation of a reaction's end in our DFT code, 6 runs (237 atoms): 118 to 415 s each on 16 vCPUs (AMD EPYC).", "r²SCAN elastic band in our DFT code (237 atoms): 2,747 s on 16 vCPUs (Intel Xeon).", "HSE06 relaxation in our DFT code (234 atoms): 419 s on 16 vCPUs (AMD EPYC).", "HSE06 single point with a search for lower states in our DFT code (234 atoms): 46 s on one H200.", "HSE06 relaxation of a reaction's end in our DFT code, 2 runs (237 atoms): 18 s each on one H100.", "HSE06 elastic band in our DFT code (237 atoms): 155 s on one H100.", "HSE06 single point with a search for lower states in our DFT code, 3 runs (237 atoms): 48 to 49 s each on one H100.", "HISS single point with a search for lower states in our DFT code, 4 runs (234 to 237 atoms): 65 to 94 s each on one H100.", "RPBE single point with a search for lower states in our DFT code, 4 runs (234 to 237 atoms): 103 to 323 s each on 16 vCPUs (AMD EPYC, Intel Xeon).", "r²SCAN+rVV10 single point with a search for lower states in our DFT code, 4 runs (234 to 237 atoms): 122 to 193 s each on 16 vCPUs (AMD EPYC).", "r²SCAN displacements of hydrogen in our DFT code, 3 runs (237 atoms): 329 to 545 s each on 16 vCPUs (AMD EPYC, Intel Xeon)."]}